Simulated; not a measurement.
{"formula": "TiCr2", "space_group": "P6_3/mmc", "property": "relaxed structure and ground state", "method": {"name": "AM05", "program": "VASP 6.6.1", "in_general": "The crystal is relaxed with density functional theory in VASP, a plane-wave PAW code, using AM05, a GGA functional, with spin. DFT starts from a learned potential's guess (PET-MAD or PET-OMat) where that lies near the starting structure, and from the starting structure too where the guess goes far. A few collinear magnetic orders are tried wherever a moment survives, and the relaxation keeps the starting symmetry unless such an order lowers it. All this is at 0 K, for perfectly ordered crystals, without zero-point energy, spin–orbit coupling, a Hubbard U or long-range dispersion forces. VASP gives the energies, forces and stresses, and our own optimiser moves the atoms and the cell, with the stress corrected for the finite cutoff."}, "structure": {"cell": {"a": 4.82, "c": 7.738}, "sites": [["Ti", "4f", "1/3", "2/3", 0.0605], ["Cr", "2a", 0, 0, 0], ["Cr", "6h", 0.8302, 0.6604, 0.25]], "relaxed_in": "AM05", "starting_structure": "a measured one from the Crystallography Open Database", "before_relaxation": {"space_group": "P6_3/mmc", "cell": {"a": 4.932, "c": 8.005}, "sites": [["Ti", "4f", "1/3", "2/3", 0.0625], ["Cr", "2a", 0, 0, 0], ["Cr", "6h", 0.833, 0.666, 0.25]]}}, "values": {"volume_Å3_per_atom": 12.97, "density_g_per_cm3": 6.48, "formation_energy_eV_per_atom": -0.089, "band_gap_eV": 0.0, "magnetic_order": "none"}, "measured": ["Measured at an unlisted temperature: a = 4.932 Å and c = 8.005 Å (Dopovidi Akademii Nauk Ukrains'koi RSR, Seriya A: Fiziko-Tekhnichni ta Matematichni Nauki, page 837, 1970; COD 1525361). The relaxed volume is 7.7% smaller. In the measured cell, the relaxed fractional coordinates put every atom within 0.03 Å of its measured place."], "notes_on_the_results": {"notes": ["Relaxed TiCr₂: space group P6_3/mmc, 12 atoms in the primitive cell, 12.97 Å³ per atom, 6.48 g/cm³", "Neighbours: Ti has 12 Cr (3 at 2.76 and 9 at 2.82 Å) and 4 Ti (1 at 2.93 and 3 at 2.94 Å). Cr1 has 6 Cr at 2.40 Å and 6 Ti at 2.82 Å [icosahedron]. Cr2 has 6 Cr (2 at 2.37, 2 at 2.40 and 2 at 2.45 Å) and 6 Ti (2 at 2.76 and 4 at 2.82 Å) [icosahedron].", "Formation energy: −0.089 eV per atom, from ω-Ti (space group P6/mmm; AM05 puts this form 16 meV per atom lower than hcp Ti) and bcc Cr (space group Im-3m).", "Magnetism: no moments. No lower state came from starting with parallel or opposed spins.", "Band gap (AM05): none, so it is a metal. The density of states at the Fermi level, averaged over about 0.1 eV, is 0.58 per eV per atom."]}, "run_times": {"this_calculation": ["VASP, AM05 single point, 14 runs (12 atoms): from 54 s (196 k-points, light settings) to 5.5 min (196 k-points, spin-polarised, light settings) on 16 vCPUs, summing to 35 min.", "VASP, AM05 single point, 5 runs (24 atoms, 96 k-points, spin-polarised, light settings): 9.9 to 21 min each on 32 vCPUs, summing to 81 min.", "The learned potential PET-OMat, finite-difference Hessian to precondition DFT's relaxation, 2 runs (12 atoms): 12 to 14 s each on 4 vCPUs (AMD EPYC).", "VASP, AM05 relaxation, 2 runs (12 atoms, 3 steps): 2.9 min (144 k-points) and 4.5 min (320 k-points) on 16 vCPUs.", "VASP, AM05 single point with band energies (12 atoms, 320 k-points, bands at 88 k-points): 4.7 min on 16 vCPUs (AMD EPYC).", "Together these used 56 vCPU-hours."]}}